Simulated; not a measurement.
{"formula": "NiCrV4O12", "space_group": "P1", "property": "band gap", "method": {"name": "HSE06, without phonons or spin–orbit coupling", "program": "dft", "known_error": "In our tests on 44 magnetic insulators of 3d metals, HSE06 missed the measured gap, mostly an edge of absorption, by 0.7 eV on average, and was usually too wide."}, "notes": ["The least direct gap is taken within one spin.", "HSE06's band edges were sought on its k-mesh, at points where the ground state's bands lie at or near their edges, and where its own levels pointed to a narrower gap. So a place that symmetry doesn't fix is usually taken from those bands, and is only rough.", "HSE06 can hold up moments and open a false gap in a compound that is really a metal, as many with one d electron or a mixed valence are.", "Coordinates of k are in the reciprocal axes of the conventional cell.", "The remaining notes are on the crystal's structure and ground state.", "r²SCAN+U can choose the wrong magnetic order, or give one to a crystal that really has none.", "With a U, an order of the d orbitals can distort a crystal far more than it really does."], "caution": "The crystal's structure or ground state is in some doubt; see the notes after the results.", "values": {"band_gap_eV": 1.49, "gap_type": "indirect", "valence_top_at": "zone-boundary point k = (0, 0, 0.5)", "conduction_bottom_at": "near k = (0.28, 0.06, −0.01)", "least_direct_gap_eV": 1.54, "least_direct_gap_at": "near k = (0.28, −0.01, 0.49)", "sizes_of_the_largest_moments_within_atomic_spheres_μB": {"Cr": 2.44, "Ni": 1.7, "V": 0.7}}, "structure": {"cell": {"a": 5.667, "b": 6.632, "c": 6.692, "alpha": 84.02, "beta": 75.55, "gamma": 74.14}, "sites": [["Ni", "1a", 0, 0, 0], ["Cr", "1a", 0.4976, 0.8359, 0.165], ["V", "1a", 0.4784, 0.3077, 0.2898], ["V", "1a", 0.4831, 0.7212, 0.6866], ["V", "1a", 0.9873, 0.525, 0.882], ["V", "1a", 0.988, 0.1203, 0.4724], ["O", "1a", 0.0108, 0.2945, 0.0114], ["O", "1a", 0.1169, 0.9468, 0.2807], ["O", "1a", 0.1765, 0.3004, 0.43], ["O", "1a", 0.2797, 0.5434, 0.737], ["O", "1a", 0.3833, 0.878, 0.9061], ["O", "1a", 0.4676, 0.5462, 0.1844], ["O", "1a", 0.5388, 0.8385, 0.4474], ["O", "1a", 0.5874, 0.1168, 0.1147], ["O", "1a", 0.6779, 0.2555, 0.4624], ["O", "1a", 0.7864, 0.5498, 0.7209], ["O", "1a", 0.8638, 0.734, 0.0478], ["O", "1a", 0.9924, 0.0021, 0.6994]], "relaxed_in": "r²SCAN+U (U = 2.4 eV on Ni, 1 eV on Cr and 1 eV on V)", "starting_structure": "a calculated one from the Alexandria database"}, "ground_state": {"method": "r²SCAN+U", "program": "dft", "energy_above_hull_meV_per_atom": 53, "band_gap_eV": 0.27, "magnetic_order": "ferrimagnetic"}, "notes_on_the_results": {"notes": ["Both edges belong to the majority spin.", "The remaining notes are on the crystal's structure and ground state.", "The crystal's relaxation began in space group C2 with 18 atoms in the primitive cell, and didn't keep that symmetry.", "Against the structure on which the magnetic orders were first compared, the lowest one's relaxation strains the crystal by up to 1.2% and shifts atoms by up to 0.12 Å."]}, "run_times": {"this_property": ["HSE06 single point with band energies, 2 runs (18 atoms, 36 k-points, spin-polarised): 78 s (bands at 14 k-points) and 83 s (bands at 10 k-points) on 16 vCPUs (AMD EPYC)."]}}